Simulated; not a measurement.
{"formula": "InGaS3", "space_group": "Cmc2_1", "property": "point defect", "of": {"defect": "Tb on In's site"}, "method": {"name": "HSE06 supercell at one k-point, with the atoms held where r²SCAN+rVV10 left them after a search in PBEsol, and corrected for its size, with the 4f electrons of Tb held in the core, as many as Tb³⁺ has", "program": "VASP 6.6.1, with our DFT code for the band gap and the permittivities, and pydefect 0.10.1 for the correction", "known_error": "This sort of defect wasn't checked systematically, but donors' levels deeper than 0.1 eV were 0.3 eV from measured ones on average, and anion vacancies' 0.5 eV; any level at which the 4f shell of Tb gains or loses an electron is missing, and so is any charge that needs one; it binds localised holes less deeply than our study in r²SCAN, by up to 2 eV in the widest gaps."}, "notes": ["Charges from +2 to −2 were calculated, in a supercell of 50 atoms whose images lie 9.7 Å apart. There, at one mean-value k-point, away from Γ, VASP relaxed 17 defect structures with PBEsol, and then, with r²SCAN+rVV10, the best at each charge that the defect held. A relaxation stops, often at its first step in the second functional, once it is predicted to gain under 4 meV more in the first or 8 meV in the second, and that gain is counted. One that runs out of steps may have up to 50 meV left. The size correction (after Kumagai and Oba) uses a static permittivity of 6.7 to 12.6 by axis.", "An electron that might trap itself beside it wasn't sought. This Tb has no valence electron left to give once the defect's charge is 0, so at +2 the further holes are on the host's atoms. Only the nearest neighbours are listed, so longer bonds may be left out.", "The remaining notes are on the crystal's structure and ground state.", "The gap in r²SCAN+rVV10 is typically 20 to 30% too narrow, by our tests."], "caution": "Some of these results are doubtful; see the notes after them.", "values": {"host_band_gap_eV": 2.77, "stable_charges": [2, 0], "transition_levels": [{"charges": "+2/0", "above_valence_band_eV": 0.2, "below_conduction_band_eV": 2.57}]}, "structure": {"cell": {"a": 3.763, "b": 19.235, "c": 6.157}, "sites": [["In", "4a", 0, 0.1667, 0], ["Ga", "4a", 0, 0.3856, 0.0555], ["S", "4a", 0, 0.0646, 0.7064], ["S", "4a", 0, 0.2797, 0.2402], ["S", "4a", 0, 0.3969, 0.6948]], "relaxed_in": "r²SCAN+rVV10", "starting_structure": "a calculated one from the Materials Project"}, "ground_state": {"method": "r²SCAN+rVV10", "program": "our DFT code", "energy_above_hull_meV_per_atom": 0, "magnetic_order": "none"}, "notes_on_the_results": {"notes": ["VASP then ran HSE06 on four of the defect's structures and on the perfect cell, with the atoms held. Those are the states that were stable in r²SCAN or might become so, and the hybrid hasn't tested any other charge. The valence-band top is the perfect cell's highest level, moved by r²SCAN's step from its k-point to the true top, and the gap of 2.8 eV is HSE06's by our DFT code.", "As the Fermi level rises through the gap, the defect's charge goes from +2 to 0. (+2/0) lies 0.20 eV above the valence-band top and 2.57 eV below the conduction-band bottom. It takes more than one electron at once (negative U), and there the charge +1 lies 0.21 eV higher. No negative state was found to be stable in the gap (though the crossing (0/−1) lies only 0.46 eV inside the conduction band).", "Counting from the valence-band top, the study from r²SCAN+rVV10's energies, in the same gap, has (+1/0) at 0.15 eV. That study's energy at a charge of +1 isn't plain r²SCAN's, whose self-interaction tends to spread a carrier. The trapped hole's energy is taken from its orbital, as calculated in the same structure without that carrier.", "At a charge of 0, it has 6 S at 2.67 to 2.77 Å, where In had 6 S at 2.54 to 2.68 Å. At a charge of +2, it has 6 S at 2.64 to 2.80 Å, where In had 6 S at 2.54 to 2.68 Å, and lies 0.5 Å off the site, and 2 S atoms have moved 0.9 Å off their sites, and two S have formed a bond of 2.11 Å.", "The 4f electrons of Tb are held in the core, so any band edge, level or trapping that they would bring is left out. That near the valence-band top, and at so high a charge, (+2/0) may not lie in the gap at all, given the error of the correction for the cell's size.", "HSE06 often makes so wide a gap too narrow, by a few tenths of an eV or, in the widest, by over 2 eV, so levels may lie further from one edge or both than is given, and one just inside the true gap may be missed."]}, "run_times": {"this_property": ["Our DFT code, r²SCAN single point, 2 runs (10 atoms): 9 s (40 k-points) and 22 s (200 k-points) on 4 vCPUs (AMD EPYC).", "Our DFT code, r²SCAN single point with band energies, 3 runs (10 atoms): from 12 s (40 k-points, bands at 14 k-points) to 25 s (40 k-points, bands at 63 k-points) on 4 vCPUs (AMD EPYC), summing to 50 s.", "Our DFT code, HSE06 single point with band energies (10 atoms, 48 k-points, bands at 4 k-points): 66 s on 16 vCPUs (AMD EPYC).", "Our DFT code, r²SCAN DFPT Γ-point phonons, permittivity and Born charges with their ground state (10 atoms, 60 k-points, further k-points of its own for the field's response): 38 s on 16 vCPUs (AMD EPYC).", "pydefect, finite-size charge corrections, 25 runs: 2 to 5 s each on 4 vCPUs (AMD EPYC), summing to 64 s.", "Its runs, timed or not, include those on the perfect crystal, and the semilocal search for the defect's structures."]}}